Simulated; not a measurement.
{"formula": "CsCdBr3", "space_group": "Pm-3m", "property": "infrared spectrum", "method": {"name": "r²SCAN+rVV10, from the harmonic vibrations at Γ and the Born charges, with the response to a field in r²SCAN", "program": "dft", "known_error": "In our tests of r²SCAN on 200 measured infrared and Raman lines of 41 crystals, half of the frequencies were within 1.6% and nine in ten within 7%, soft ones worst, but no intensity was compared with a measurement."}, "notes": ["By symmetry, the optical modes are 3T1u, seen in infrared spectra alone; and T2u, seen in neither.", "Only a few kinds of bond are examined in naming a mode's motion, so it may also stretch others.", "The lines are at their harmonic, transverse frequencies. Stability away from Γ wasn't calculated. Intensities are areas, averaged over directions and for a mole of the formula as it's written. A relative one has the largest as 100, and is null where symmetry forbids the line. Only the main shares of the kinetic energy are given.", "The remaining notes are on the crystal's structure and ground state.", "A real form can lie above another if it is made at high pressure or temperature. DFT can also misrank two forms, as r²SCAN puts rutile above anatase, and hcp Co above bcc.", "The gap of a halide in r²SCAN+rVV10 is typically 25 to 35% too narrow, by our tests."], "caution": "The crystal's structure or ground state is in some doubt; see the notes after the results.", "values": {"infrared_active_lines": 3, "strongest_line_cm-1": 163, "its_intensity_km_per_mol": 323, "total_intensity_km_per_mol": 534, "highest_polar_longitudinal_frequency_cm-1": 192, "lines": [{"frequency_cm-1": 41, "symmetry": "T1u", "relative_intensity": 4, "raman_active": false, "kinetic_energy": "Cd 48%, Cs 35%, Br 17%"}, {"frequency_cm-1": 52, "symmetry": "T2u", "relative_intensity": null, "raman_active": false, "kinetic_energy": "Br 100%"}, {"frequency_cm-1": 58, "symmetry": "T1u", "relative_intensity": 61, "raman_active": false, "kinetic_energy": "Br 56%, Cs 37%"}, {"frequency_cm-1": 163, "symmetry": "T1u", "relative_intensity": 100, "raman_active": false, "kinetic_energy": "Br 78%, Cd 22%", "motion": "stretches Cd–Br"}]}, "structure": {"cell": {"a": 5.494}, "sites": [["Cs", "1a", 0, 0, 0], ["Cd", "1b", 0.5, 0.5, 0.5], ["Br", "3c", 0, 0.5, 0.5]], "relaxed_in": "r²SCAN+rVV10", "starting_structure": "a calculated one from the Materials Project"}, "ground_state": {"method": "r²SCAN+rVV10", "program": "dft", "energy_above_hull_meV_per_atom": 18, "magnetic_order": "none"}, "notes_on_the_results": {"notes": ["The Born charges, as means over directions and each element's atoms, are 1.33 for Cs, 2.88 for Cd and −1.40 for Br. A line's dipole needn't follow from the mean Born charges, since their principal values run from −2.48 to −0.87 for Br. A flat surface's strongest phonon polariton, at which the permittivity is −1, lies at 186 cm⁻¹.", "The remaining notes are on the crystal's structure and ground state.", "The crystal lies 18 meV per atom above another structure of this formula, one from the Materials Project in space group P6_3/mmc."]}, "run_times": {"this_property": ["r²SCAN+rVV10 finite-difference Γ-point phonons with their ground state (5 atoms, 5×5×5 k-mesh): 12 s on 16 vCPUs (Intel Xeon).", "r²SCAN DFPT permittivity and Born charges with their ground state (5 atoms, 5×5×5 k-mesh, further k-points of its own for the field's response): 23 s on 4 vCPUs (Intel Xeon).", "Together these used 4.7 vCPU-minutes."]}}